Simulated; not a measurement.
{"formula": "Ta2H", "space_group": "C222", "property": "electric field gradients and quadrupole couplings", "method": {"name": "r²SCAN", "program": "dft", "known_error": "In our tests on 74 crystals, 83 quadrupole couplings of various elements lay typically 10% from the measured ones, and within 25% four times in five, though small ones can be far off."}, "notes": ["The gradients are for atoms at rest. Vzz is the tensor's principal value of largest size. A coupling is the size of eQVzz/h, for the isotope's tabulated quadrupole moment Q (Stone, IAEA, INDC(NDS)-0833, 2021).", "Spin–orbit coupling is left out, which can move the gradients at and beside Ta. In our tests it moved some heavy elements' by next to nothing, and Bi's in Bi₂Se₃ by over half.", "Our tests had no ²H."], "caution": "Some of these results are doubtful; see the notes after them.", "structure": {"cell": {"a": 3.422, "b": 4.745, "c": 4.764}, "sites": [["Ta", "4k", 0.25, 0.25, 0.264], ["H", "2a", 0, 0, 0]], "relaxed_in": "r²SCAN", "starting_structure": "a calculated one from the Materials Project"}, "values": {"sites": {"Ta": {"Vzz_1e21_V_per_m2": -8.95, "asymmetry": 0.55, "isotope": "181Ta", "quadrupole_coupling_size_MHz": 686, "highest_NQR_line_MHz": 142}, "H": {"Vzz_1e21_V_per_m2": -0.47, "asymmetry": 0.33, "Vzz_axis": "along a", "isotope": "2H", "quadrupole_coupling_size_MHz": 0.033, "highest_NQR_line_MHz": 0.027}}}, "ground_state": {"method": "r²SCAN", "program": "dft", "energy_above_hull_meV_per_atom": 0, "magnetic_order": "none"}, "notes_on_the_results": {"notes": ["At Ta, a coarser mesh of k-points may change the gradient by up to a quarter, or by 0.04 × 10²¹ V/m² where it is small.", "The remaining notes are on the crystal's structure and ground state.", "Learned potentials relaxed some other structures of this formula and put them higher, and DFT didn't calculate them, so one may still be lower."]}, "run_times": {"this_property": ["r²SCAN single point with electric field gradients (3 atoms, 26,136 k-points): 21 s on 16 vCPUs (AMD EPYC).", "r²SCAN single point with electric field gradients (3 atoms, 10,368 k-points): 26 s on 4 vCPUs (AMD EPYC).", "Together these used 7.3 vCPU-minutes."]}}